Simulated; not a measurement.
{"material": "amorphous SiO₂/largely crystalline HfO₂ with an oxide layer of 75% Y and 25% Sr", "family": "dipole layers between amorphous silica and largely crystalline hafnia", "design": {"dopant": "Sr", "codopant": "Y", "share": 75}, "added_cations_1e14_per_cm2": {"Sr": 1.81, "Y": 5.44}, "method": "Learned potentials made this structure. NEP89 quenched the two films, and PET-MAD relaxed them, and then, with every mass set to 25 u, melted the middle of the stack at 5000 K, held it at 3200 K for 4.5 ps, cooled it to 1400 K in 9 ps and then to 100 K, and relaxed it. r²SCAN in our DFT code at 500 eV (PAW, Γ point, dipole correction) then relaxed it for up to 12 steps, towards 0.12 eV/Å. Atoms tagged 0 stayed where the potentials put them, and those tagged 2 moved as one body. The undoped stacks' and crystalline oxides' values were calculated beforehand in our DFT code, with the same PAW files. A threshold shift is the vacuum step of a blank, which is the same stack with a layer of HfO₂, less this stack's.", "check_against_measurements": {"summary": "This method missed its check against measured shifts twice. At first, against the stack with no layer, only three of La, Al, Y, Mg and Sc had the right sign, where four were asked. The blank was brought in after that, and Ti, Ta, Sr and three lanthanides were tried, the last with Y standing in for them in the melt. Differences between layers were then 0.32 V off (root mean square), where 0.25 was allowed and predicting no change gives 0.44. Against the blank, ten of the 11 shifts were too negative, and two of the three measured as positive weren't reproduced. The most negative shift was about twice the largest reported for it, and for the four new elements with negative measured shifts, differences were no better than predicting none. So the check supports a large change's direction, and not its size. Most measured doses are unknown, and two values are inferred from abstracts. The other elements, and the gap, thickness and energy, are unchecked.", "properties": {"threshold shift": {"bar": "missed, with differences between layers 0.32 V off, where 0.25 was allowed and predicting no change gives 0.44, and two of three measured positive shifts not reproduced", "least_change_taken_as_resolved": "0.75 V"}}}, "limits": "There is no silicon channel, gate metal or fixed charge, and the layer was put at the interface by hand. The potentials have no explicit long-range electrostatics. PET-MAD's energies favour large dipoles more than r²SCAN's do, so it probably exaggerates differences between layers. The slab's free faces can set its gap. The melt's height is fixed by an assumed volume for each oxide, which the added thickness mostly repeats.", "zero_of_the_shifts": "The blank only adds HfO₂ to HfO₂, which should shift nothing, yet its vacuum step lies 0.26 ± 0.05 V from that of the stack with no layer, for an unknown cause. So the zero of these shifts is unsure by about that much, and those from the blank were mostly more negative than the measured ones.", "cells": 128, "threshold_shift_V": {"mean": -0.587, "standard_error": 0.08}, "added_thickness_angstrom": {"mean": 2.568, "standard_error": 0.022}, "slab_gap_r2SCAN_plus_HSE06_opening_eV": {"mean": 4.872, "standard_error": 0.051}, "energy_per_cation_from_crystalline_oxide_eV": {"mean": -0.387, "standard_error": 0.029}, "single_cells_shifts_V": [0.59, -0.67, -2.59, -2.77, -1.48, -0.38, -1.2, -1.52, -0.15, 0.19, -1.83, -0.54, 1.03, -0.72, -0.0, -1.09, -0.26, -0.37, -0.37, 0.23, 0.43, -0.15, 0.35, -0.92, -0.7, 1.08, -0.06, -0.3, -1.85, -0.22, -2.57, -0.59, -1.5, -0.01, 1.37, -0.9, -1.03, 0.09, -0.28, -2.61, -1.68, 0.11, 0.35, -1.51, -1.46, 1.02, -2.1, 0.68, -0.16, 0.7, -1.75, 0.24, -1.32, 0.55, -0.67, 0.37, -1.6, -0.56, -0.44, -1.97, -0.75, -0.97, 1.82, 0.33, -1.36, -2.05, -0.48, -1.08, -1.37, -0.51, -0.17, -0.68, 1.36, 0.04, -1.3, 0.11, -0.74, -0.29, -2.21, -0.02, -1.13, -0.36, -0.8, -1.2, 0.08, -0.42, -0.79, 0.6, -0.09, -1.43, -0.42, -1.15, -0.01, -1.25, -1.12, -0.9, -0.82, -0.84, -0.22, -0.69, -0.62, 0.64, 1.15, 0.47, -0.35, -0.5, -1.7, 0.41, -1.53, -1.19, -1.1, -0.56, -0.79, 0.35, -0.34, -0.52, -1.73, -0.25, -0.42, -0.87, -0.36, -0.5, 0.05, -1.01, -0.33, -3.05, 0.12, -1.81], "report": "Means over 128 cells, each ± its standard error. Learned potentials melted, quenched and relaxed them, and r²SCAN relaxed their middles further.\nThreshold shift from the blank: −0.59 ± 0.08 V. Single cells scatter by 0.91 V, with quartiles of −1.16, −0.52 and −0.01 V.\nThat is a dipole of −0.21 ± 0.03 D for each added cation, counted positive where the hafnia's side is positive.\nFrom the stack with no layer, the shift would be −0.32 ± 0.08 V. The check against measurements didn't settle which zero is better.\nFormal ionic charges on the same atoms, with no electronic screening, would give −0.31 ± 0.32 V from the blank.\nIn 4 of the cells, HSE06 at fixed atoms moves the shift by −0.03 ± 0.02 V. That isn't included.\nMeasured with Sr alone, in other stacks: the most negative of five caps of unknown dose (Kirsch et al., Applied Physics Letters, 2008), whose shifts were 0.25 to 0.6 V in size (Sivasubramani et al., VLSI Symposium 2007).\nMeasured with Y alone, in other stacks: −0.14 V for 0.1 nm of its oxide, and −0.22 V for 0.7 nm (Zheng et al., IEEE Transactions on Electron Devices, 2022).\nSr: effective coordination number 5.3, with Sr–O bonds of 2.54 Å. Of its oxygens, 57% also bind Si and 47% Hf. Its depths have a standard deviation of 1.9 Å.\nY: effective coordination number 5.2, with Y–O bonds of 2.26 Å. Of its oxygens, 46% also bind Si and 58% Hf. Its depths have a standard deviation of 2.0 Å.\nAgainst the stack with no layer, Si–O–Si bridges change by −2.4 ± 0.2 a cell, and oxygens on just one Si by +4.7 ± 0.4. Against the blank, whose HfO₂ itself opens about two bridges, they change by −0.3 ± 0.2 and +0.6 ± 0.3.\nThickness added to the stack with no layer: +2.57 ± 0.02 Å. The melt was held 2.68 Å taller, by an assumed 37.0 Å³ for each added cation with its oxygen, so this thickness mostly repeats an input.\nGap of the whole slab: 4.87 ± 0.05 eV, against 5.09 in the blank. It is r²SCAN's mean of 3.87 eV, plus the 1.00 eV that HSE06 adds in 4 of the cells.\nIn r²SCAN the highest filled state lies 95% on O, with 19% in the two unmelted outer layers. In r²SCAN the lowest empty state lies 50% on O, 36% on Hf, 8% on Si, with 60% in the two unmelted outer layers. A state's shares are as our DFT code divides it among the atoms, and another division would give other shares.\nEnergy to take in a cation from SrO (space group 225, relaxed in r²SCAN in VASP) and Y₂O₃ (space group 206, relaxed in r²SCAN in VASP): −0.39 ± 0.03 eV. It includes what the fast quench leaves in the glass.\nr²SCAN's root mean square force on the melted atoms was 0.20 eV/Å before it relaxed them. The largest force left in a cell has a median of 0.10 eV/Å, and is at most 1.09.", "run_times": ["melt and quench of 2 cells with the learned potential PET-MAD, 64 runs (163 atoms): 2,223 to 6,086 s each on 4 vCPUs (AMD EPYC, Intel Xeon).", "r²SCAN relaxation in our DFT code, 128 runs (163 atoms): 107 to 1,267 s each on 16 vCPUs (AMD EPYC, Intel Xeon).", "HSE06 single point in our DFT code, 4 runs (163 atoms): 440 to 743 s each on 16 vCPUs (AMD EPYC)."]}